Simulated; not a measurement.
{"formula": "Ta2O5", "space_group": "C2/c", "property": "relaxed structure and formation energy", "method": {"name": "r²SCAN", "program": "dft", "known_error": "On oxides and halides in our tests, it missed measured formation enthalpies by 0.07 eV per atom and volumes by 1% on average. Its competing phases and elements may have used one too. Put on one zero, their energies agreed within 0.13 meV per atom in nine of ten, but about one magnetic run in fifty ended in another state."}, "notes": ["A learned potential took the relaxation's first steps, and DFT finished it. No distortion of lower symmetry was looked for, except any that an order of spins or orbitals brings, so the crystal may be unstable against one.", "The values with spin–orbit coupling rest on a further run, with no atom moved. All the others leave it out.", "The hull is built from a list of measured and predicted phases of these elements, in the same method. Most of those were relaxed by a learned potential and then loosely by DFT, which in a few left the potential's cell as it was.", "In our tests the cohesive energies of 22 transition metals missed by 0.4 eV per atom on average, and a compound carries its elements' errors in proportion.", "A label such as O1 counts that element's sites, in the structure's order.", "The formation energy is relative to bcc Ta and O₂ molecules.", "In a wide-gap oxide of Ti, V, Nb, Ta, Mo or W, the gap in r²SCAN is typically 0 to 15% below the measured edge of absorption, by our tests."], "values": {"formation_energy_eV_per_atom": -3.09, "energy_above_hull_meV_per_atom": 0, "cohesive_energy_eV_per_atom": 7.39, "band_gap_eV": 3.67, "gap_is_direct": false, "least_direct_gap_eV": 3.85, "density_g_per_cm3": 8.75, "volume_Å3_per_atom": 11.97, "magnetic_order": "none", "formation_energy_with_spin_orbit_eV_per_atom": -3.085, "band_gap_with_spin_orbit_eV": 3.63, "least_direct_gap_with_spin_orbit_eV": 3.83, "dimensions_of_bonding": 3, "is_polar": false, "nearest_neighbours_Å": {"Ta–O": 1.84}, "neighbours": {"Ta": "6 O at 1.84 to 2.15 Å [TaO₆ octahedron, uneven bonds, angles 77 to 100°]", "O1": "2 Ta at 1.91 Å (137° apart)", "O2": "2 Ta at 1.84 and 1.99 Å (151° apart)", "O3": "3 Ta (1 at 1.99, 1 at 2.13 and 1 at 2.15 Å)"}, "shortest_distances_of_other_pairs_Å": {"Ta–Ta": 3.34}, "lowest_mixture_of_other_formulas": [{"formula": "Ta12O29", "space_group": "C2/m", "share_of_atoms": 0.651, "formation_energy_eV_per_atom": -3.042, "structure_is_by_analogy": true}, {"formula": "Ta3O8", "space_group": "Pmma", "share_of_atoms": 0.349, "formation_energy_eV_per_atom": -2.861, "structure_is_from": "the Materials Project"}], "energy_above_that_mixture_meV_per_atom": -112}, "measured": ["Measured on Ta2O5 (phase not stated): band gap 4.1 eV (approximate value).", "Measured on Ta2O5 (Amm2): band gap 4.0 eV (powder, diffuse reflectance).", "Measured on Ta2O5 (phase not stated): band gap 4.2 eV (300 K).", "Measured on Ta2O5 (phase not stated): band gap 3.85 eV (crystalline).", "Measured on Ta2O5 (rhombic): cohesive energy 7.1745 eV per atom (0 K).", "Measured on Ta2O5 (phase not stated): cohesive energy 7.16 eV per atom (atomization enthalpy at 298 K, from measured heats, thermochemical cycle).", "Measured on Ta2O5 (phase not stated): density 8.2 g/cm³ (given as specific gravity).", "Measured on Ta2O5 (α, tetragonal): density 8.53 g/cm³ (X-ray).", "Measured on Ta2O5 (β, orthorhombic): density 8.18 g/cm³.", "Measured on Ta2O5 (phase not stated): formation enthalpy -2100 kJ/mol (298 K).", "Measured on Ta2O5 (phase not stated): formation enthalpy -2090 kJ/mol (298 K).", "Measured on Ta2O5 (phase not stated): formation enthalpy -2020 kJ/mol.", "Measured on Ta2O5 (Pmmm): volume 12.73 Å³/atom (diffraction)."], "structure": {"cell": {"a": 12.82, "b": 4.867, "c": 5.534, "beta": 103.83}, "sites": [["Ta", "8f", 0.1403, 0.2463, 0.2653], ["O", "4e", 0, 0.1032, 0.25], ["O", "8f", 0.1103, 0.4452, 0.975], ["O", "8f", 0.2049, 0.0707, 0.6276]], "relaxed_in": "r²SCAN", "before_relaxation": {"source": "a calculated one from the Open Quantum Materials Database", "space_group": "C2/c", "cell": {"a": 12.818, "b": 4.845, "c": 5.532, "beta": 104.3}, "sites": [["Ta", "8f", 0.1392, 0.2445, 0.2647], ["O", "4e", 0, 0.0888, 0.25], ["O", "8f", 0.1068, 0.4458, 0.9711], ["O", "8f", 0.206, 0.0707, 0.6275]]}}, "notes_on_the_results": {"notes": ["Through its 6 O, Ta shares an edge with 1 Ta, and corners with 7 Ta (Ta–O–Ta 124 to 151°).", "Another structure of this formula, one from the Materials Project in space group C2/m, lies 14 meV per atom above the crystal.", "The relaxed crystal is itself among the listed phases, one built by analogy with a form of Nb₂O₅.", "No moments survive from a start with parallel spins.", "The band gap is indirect, from Γ to a point near k = (0.17, 0.44, −0.08). The least direct gap lies at a point near k = (0.78, 0.01, −0.27). Here k is in the reciprocal axes of the conventional cell."]}, "run_times": {"relaxation_and_ground_state": ["r²SCAN single point, 3 runs (14 atoms): from 3 s (48 k-points) to 30 s (240 k-points) on 4 vCPUs (Intel Xeon), summing to 59 s.", "r²SCAN relaxation (14 atoms, 60 k-points, 6 steps): 5 s on 16 vCPUs (Intel Xeon).", "r²SCAN single point with band energies, 2 runs (14 atoms, 60 k-points): 5 s (bands at 39 k-points) and 8 s (bands at 134 k-points) on 16 vCPUs (Intel Xeon).", "r²SCAN single point with band energies (14 atoms, 60 k-points, bands at 17 k-points): 3 s on one H100 GPU.", "r²SCAN+SOC single point with band energies (14 atoms, 48 k-points, bands at 12 k-points): 3 s on one H100 GPU.", "Together these used 8.7 vCPU-minutes and 5 s of an H100."]}}